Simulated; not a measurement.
{"material": "Zn on BAs(110)", "family": "semiconductors under one contact", "design": {"semiconductor": "BAs", "face": "(110)", "contact": "Zn"}, "name": "Zn on BAs(110)", "semiconductor": "BAs", "semiconductor_face": "(110)", "contact": "Zn", "contact_structure": "hcp", "contact_space_group": "P6_3/mmc", "spin": "none, so any magnetic order is left out", "terminating_element": null, "segregated_element": null, "method": "Periodic cells of alternating semiconductor and contact, each with two interfaces and its own orientation of the contact, which takes the strain. The learned potential PET-MAD chose each cell's endings and arrangement. Our DFT code then relaxed all but the semiconductor's middle in r²SCAN (PAW, 480 eV). A barrier joins r²SCAN's Fermi level to the bulk's HSE06 band edges through the electrostatic potential in that middle, with spin–orbit coupling in the valence edge. It and the interface energy are means of the cell's two interfaces. The interface energy is against the bulk semiconductor and the strained contact, whose strain energy is the learned potential's, at the chemical potentials given, which are in the middle of any range that is left free, and against the pure element for any added atoms. That with no reservoir has each cell at the potentials that favour it least, of those that the two crystals allow. A relaxation has settled once its forces are under 0.12 eV/Å and the next step promises under 0.03 eV, or once they are under 0.35 eV/Å and two steps have gained under 0.03 eV.", "check_against_measurements": {"summary": "The calculated electron barriers were compared with 84 published values, for cleanly laid metals and a few silicides on 16 semiconductors, and their difference between two semiconductors under one contact was 0.42 eV off (root mean square), or 0.38 eV without two partly finished cases. Diamond, SiC, GaN and ZnO were then set aside, as their barriers had been 0.6 to 1.2 eV off in separate checks of changing the contact, and on the other eleven it was 0.30 eV off, against 0.58 eV for predicting none, with barriers that were 0.16 eV too low on average, and nearly 0.4 eV on ZnS, ZnTe and CdTe. The difference between two contacts on one III–V crystal was worse than predicting none, and so was that between two nitrides or other such compounds on Si or Ge. On Ge, counting a later comparison, six of the seven contacts that were calculated under 0.35 eV measure 0.49 to 0.60. The ordered alloys, InAs, GaSb, AlSb, AlP, BP, BAs, BeTe, CdSe, the polar faces of CdS, compound contacts on any of these but Si and Ge, hole barriers, interface energies and the effect of changing the face are unchecked.", "properties": {"electron barrier": {"bar": "missed, with an error in a change of 0.42 eV, against a bar of 0.40 and 1.50 for predicting no change, once two partly finished cases are counted", "least_change_taken_as_resolved": "0.45 eV"}}, "failed": {"a barrier's change between two contacts on one III–V crystal": "an error in a change of 0.22 eV, against a bar of 0.40 and 0.17 for predicting no change", "a barrier's change between two nitrides or other such compounds on Si or Ge": "an error in a change of 0.36 eV, against a bar of 0.40 and 0.26 for predicting no change"}}, "notes": ["with one cell, the barrier is that of the arrangement found, and another search could give a different one", "arsenic's chemical potential is against its layers as r²SCAN relaxed them, which lie much further apart than in grey arsenic", "every interface is clean and at 0 K; the search lets the outer 3 to 4 Å of each crystal mix, which for a reactive metal can take up most or all of the contact, as that may be only 11 Å thick", "the search is short and can miss the lowest arrangement, and the barriers have no image lowering or band bending", "the k-mesh is shifted to leave out the zone's centre, so states at a band's very edge aren't sampled; a negative barrier means that the Fermi level lies in the band, and its size is rough", "VASP supplied the band edges' small steps from the k-mesh to the true extrema, and the spin–orbit shift"], "caution": "Some of these results are doubtful; see the notes after them.", "electron_barrier_eV": 1.57, "hole_barrier_eV": 0.19, "hse06_band_gap_eV": 1.76, "interface_energy_J_per_m2": 1.01, "interface_energy_with_no_reservoir_J_per_m2": 1.04, "values_are": "means over the cells", "cells_without_a_result": 0, "barrier_standard_error_eV": 0.14, "barrier_standard_error_is": "from the 0.14 eV by which such a contact's cells usually scatter", "chemical_potentials_against_the_elements_eV": {"B": -0.1, "As": -0.1, "Zn": 0.0}, "cells": [{"contact_face": "(0001)", "contact_strains_percent": [2.5, -3.9], "area_angstrom2": 64.8, "formula": "As48B45Zn56", "electron_barrier_eV": 1.57, "hole_barrier_eV": 0.19, "interface_energy_J_per_m2": 1.01, "rough_electron_barriers_at_the_semiconductors_upper_and_lower_faces_from_the_field_in_its_middle_eV": [1.46, 1.67], "k_mesh": [4, 4, 1], "largest_force_eV_per_angstrom": 0.114, "relaxation_settled": true, "thickest_mixed_layer_angstrom": 0.0, "contact_atoms": 56, "contact_atoms_over_3.6_angstrom_from_the_semiconductors": 41, "structure_from_the_learned_potential": {"lattice_angstrom": [[6.769, 0.0, 0.0], [0.0, 9.573, 0.0], [3.042, -1.375, 33.422]], "species": ["Zn", "Zn", "Zn", "Zn", "Zn", "Zn", "Zn", "Zn", "Zn", "Zn", "Zn", "Zn", "Zn", "Zn", "Zn", "Zn", "Zn", "As", "As", "As", "B", "As", "B", "B", "B", "As", "As", "As", "As", "B", "B", "B", "As", "B", "As", "B", "As", "B", "As", "B", "As", "B", "As", "B", "As", "B", "As", "B", "As", "B", "As", "B", "As", "B", "As", "B", "As", "B", "As", "B", "As", "B", "As", "B", "As", "B", "As", "B", "As", "B", "As", "B", "As", "B", "As", "B", "As", "B", "As", "B", "As", "B", "As", "B", "As", "B", "As", "B", "As", "As", "B", "B", "As", "B", "As", "As", "B", "As", "As", "B", "B", "B", "As", "B", "B", "B", "As", "As", "As", "As", "Zn", "Zn", "Zn", "Zn", "Zn", "Zn", "Zn", "Zn", "Zn", "Zn", "Zn", "Zn", "Zn", "Zn", "Zn", "Zn", "Zn", "Zn", "Zn", "Zn", "Zn", "Zn", "Zn", "Zn", "Zn", "Zn", "Zn", "Zn", "Zn", "Zn", "Zn", "Zn", "Zn", "Zn", "Zn", "Zn", "Zn", "Zn", "Zn"], "cartesian_positions_angstrom": [[1.396, 6.702, -12.525], [3.919, 7.569, -12.468], [2.747, 2.382, -12.257], [4.654, 0.598, -12.21], [0.875, 4.161, -12.228], [2.172, 9.439, -12.201], [0.267, 1.535, -12.194], [5.167, 3.287, -12.139], [5.799, 5.928, -12.042], [3.31, 5.075, -11.862], [6.653, 8.604, -11.452], [2.087, 7.67, -10.251], [4.814, 7.713, -10.103], [6.73, 3.325, -9.911], [3.396, 3.348, -9.883], [6.739, 9.382, -8.984], [3.358, 9.457, -8.885], [1.68, 1.684, -8.76], [5.066, 1.686, -8.738], [1.702, 6.005, -8.477], [0.013, 4.847, -8.436], [5.08, 5.98, -8.438], [3.384, 4.848, -8.394], [1.69, 2.438, -6.81], [5.076, 2.447, -6.802], [6.772, 8.339, -6.779], [0.004, 3.653, -6.748], [3.38, 3.644, -6.734], [3.388, 8.334, -6.741], [1.693, 7.152, -6.729], [5.084, 7.15, -6.712], [0.002, -0.006, -5.109], [5.08, 5.971, -5.045], [0.003, 4.797, -5.036], [5.08, 1.201, -5.122], [3.386, -0.002, -5.094], [1.691, 5.975, -5.052], [3.383, 4.8, -5.033], [1.692, 1.199, -5.125], [1.692, 2.393, -3.384], [0.0, 8.376, -3.384], [1.692, 7.18, -3.384], [0.0, 3.59, -3.384], [5.077, 2.393, -3.384], [3.384, 8.376, -3.384], [5.077, 7.18, -3.384], [3.384, 3.59, -3.384], [3.384, 4.786, -1.692], [1.692, 1.197, -1.692], [3.384, 0.0, -1.692], [1.692, 5.983, -1.692], [0.0, 4.786, -1.692], [5.077, 1.197, -1.692], [0.0, 0.0, -1.692], [5.077, 5.983, -1.692], [5.077, 7.18, 0.0], [3.384, 3.59, 0.0], [5.077, 2.393, 0.0], [3.384, 8.376, 0.0], [1.692, 7.18, 0.0], [0.0, 3.59, 0.0], [1.692, 2.393, 0.0], [0.0, 8.376, 0.0], [0.0, 0.0, 1.692], [5.077, 5.983, 1.692], [0.0, 4.786, 1.692], [5.077, 1.197, 1.692], [3.384, 0.0, 1.692], [1.692, 5.983, 1.692], [3.384, 4.786, 1.692], [1.692, 1.197, 1.692], [1.692, 2.393, 3.384], [0.0, 8.376, 3.384], [1.692, 7.18, 3.384], [0.0, 3.59, 3.384], [5.077, 2.393, 3.384], [3.384, 8.376, 3.384], [5.077, 7.18, 3.384], [3.384, 3.59, 3.384], [3.384, 4.776, 5.088], [1.691, 1.202, 5.083], [3.384, 0.006, 5.071], [1.691, 5.973, 5.069], [-0.003, 4.775, 5.084], [5.075, 1.206, 5.08], [-0.004, 0.006, 5.072], [5.075, 5.98, 5.076], [1.691, 7.19, 6.721], [0.006, 8.375, 6.753], [3.373, 8.378, 6.753], [5.072, 7.184, 6.755], [1.688, 2.387, 6.787], [-0.002, 3.582, 6.79], [5.073, 2.383, 6.794], [3.379, 3.583, 6.8], [1.685, 6.032, 8.425], [0.002, 9.559, 8.441], [5.071, 5.985, 8.447], [5.072, 1.144, 8.455], [0.004, 4.809, 8.45], [3.37, 9.554, 8.45], [3.372, 4.817, 8.475], [1.683, 1.206, 8.5], [5.069, 7.178, 10.089], [1.676, 2.491, 10.124], [1.676, 7.205, 10.133], [6.753, 8.357, 10.139], [3.371, 8.349, 10.157], [3.248, 3.782, 10.284], [0.133, 3.862, 10.294], [5.11, 2.25, 10.592], [1.632, 5.595, 11.483], [5.241, 6.022, 11.797], [3.634, 0.415, 11.943], [6.192, 0.191, 12.02], [1.451, 1.772, 12.089], [3.457, 4.2, 12.982], [5.484, 2.443, 13.176], [2.252, 8.51, 13.748], [6.592, 7.624, 13.87], [5.885, 4.917, 13.996], [1.714, 5.946, 14.055], [4.121, 6.783, 14.07], [3.082, 1.755, 14.13], [1.148, 3.429, 14.144], [4.746, 9.337, 14.197], [0.5, 0.766, 14.257], [2.093, 4.534, 16.463], [6.381, 3.63, 16.342], [3.962, 2.827, 16.436], [2.715, 7.116, 16.417], [0.252, 6.274, 16.358], [4.551, 5.364, 16.309], [3.321, 0.17, 16.383], [0.878, 8.857, 16.382], [5.189, 7.99, 16.442], [1.498, 1.942, 16.439], [5.779, 1.078, 16.414], [3.502, 4.204, 18.729], [1.049, 3.346, 18.95], [5.378, 2.492, 18.861], [4.168, 6.843, 18.738], [1.723, 5.982, 18.812], [6.011, 5.066, 18.641], [4.769, 9.455, 18.774], [2.329, 8.567, 18.784], [6.644, 7.733, 18.821], [2.901, 1.604, 18.752], [0.463, 0.752, 18.803]]}, "structure_relaxed_in_r2scan": {"lattice_angstrom": [[6.769, 0.0, 0.0], [0.0, 9.573, 0.0], [2.896, -1.368, 33.577]], "species": ["Zn", "Zn", "Zn", "Zn", "Zn", "Zn", "Zn", "Zn", "Zn", "Zn", "Zn", "Zn", "Zn", "Zn", "Zn", "Zn", "Zn", "As", "As", "As", "B", "As", "B", "B", "B", "As", "As", "As", "As", "B", "B", "B", "As", "B", "As", "B", "As", "B", "As", "B", "As", "B", "As", "B", "As", "B", "As", "B", "As", "B", "As", "B", "As", "B", "As", "B", "As", "B", "As", "B", "As", "B", "As", "B", "As", "B", "As", "B", "As", "B", "As", "B", "As", "B", "As", "B", "As", "B", "As", "B", "As", "B", "As", "B", "As", "B", "As", "B", "As", "As", "B", "B", "As", "B", "As", "As", "B", "As", "As", "B", "B", "B", "As", "B", "B", "B", "As", "As", "As", "As", "Zn", "Zn", "Zn", "Zn", "Zn", "Zn", "Zn", "Zn", "Zn", "Zn", "Zn", "Zn", "Zn", "Zn", "Zn", "Zn", "Zn", "Zn", "Zn", "Zn", "Zn", "Zn", "Zn", "Zn", "Zn", "Zn", "Zn", "Zn", "Zn", "Zn", "Zn", "Zn", "Zn", "Zn", "Zn", "Zn", "Zn", "Zn", "Zn"], "cartesian_positions_angstrom": [[1.42, 6.712, -12.517], [3.97, 7.581, -12.438], [2.775, 2.372, -12.322], [4.686, 0.614, -12.21], [0.91, 4.161, -12.175], [2.196, 9.417, -12.185], [0.313, 1.542, -12.198], [5.188, 3.29, -12.123], [5.791, 5.895, -12.078], [3.306, 5.067, -11.758], [6.651, 8.604, -11.483], [2.055, 7.673, -10.235], [4.856, 7.691, -10.096], [6.723, 3.312, -9.904], [3.374, 3.307, -9.898], [6.713, 9.364, -9.009], [3.356, 9.453, -8.912], [1.667, 1.653, -8.73], [5.058, 1.676, -8.716], [1.691, 6.002, -8.47], [0.005, 4.849, -8.451], [5.067, 5.962, -8.43], [3.37, 4.847, -8.421], [1.682, 2.432, -6.805], [5.072, 2.45, -6.798], [6.762, 8.341, -6.779], [0.001, 3.657, -6.753], [3.37, 3.642, -6.745], [3.384, 8.328, -6.745], [1.685, 7.163, -6.738], [5.074, 7.153, -6.719], [-0.004, -0.003, -5.104], [5.072, 5.973, -5.045], [-0.002, 4.8, -5.045], [5.076, 1.204, -5.116], [3.383, 0.004, -5.095], [1.687, 5.98, -5.054], [3.378, 4.8, -5.045], [1.687, 1.2, -5.117], [1.692, 2.393, -3.384], [0.0, 8.376, -3.384], [1.692, 7.18, -3.384], [0.0, 3.59, -3.384], [5.077, 2.393, -3.384], [3.384, 8.376, -3.384], [5.077, 7.18, -3.384], [3.384, 3.59, -3.384], [3.384, 4.786, -1.692], [1.692, 1.197, -1.692], [3.384, 0.0, -1.692], [1.692, 5.983, -1.692], [0.0, 4.786, -1.692], [5.077, 1.197, -1.692], [0.0, 0.0, -1.692], [5.077, 5.983, -1.692], [5.077, 7.18, 0.0], [3.384, 3.59, 0.0], [5.077, 2.393, 0.0], [3.384, 8.376, 0.0], [1.692, 7.18, 0.0], [0.0, 3.59, 0.0], [1.692, 2.393, 0.0], [0.0, 8.376, 0.0], [0.0, 0.0, 1.692], [5.077, 5.983, 1.692], [0.0, 4.786, 1.692], [5.077, 1.197, 1.692], [3.384, 0.0, 1.692], [1.692, 5.983, 1.692], [3.384, 4.786, 1.692], [1.692, 1.197, 1.692], [1.692, 2.393, 3.384], [0.0, 8.376, 3.384], [1.692, 7.18, 3.384], [0.0, 3.59, 3.384], [5.077, 2.393, 3.384], [3.384, 8.376, 3.384], [5.077, 7.18, 3.384], [3.384, 3.59, 3.384], [3.386, 4.78, 5.085], [1.693, 1.204, 5.082], [3.386, 0.01, 5.07], [1.692, 5.974, 5.068], [-0.001, 4.779, 5.08], [5.076, 1.205, 5.082], [-0.0, 0.011, 5.07], [5.077, 5.981, 5.074], [1.697, 7.198, 6.724], [0.009, 8.381, 6.753], [3.378, 8.383, 6.752], [5.078, 7.197, 6.745], [1.693, 2.391, 6.782], [0.001, 3.588, 6.786], [5.076, 2.394, 6.794], [3.382, 3.589, 6.797], [1.692, 6.035, 8.421], [0.014, 9.567, 8.448], [5.076, 5.995, 8.431], [5.078, 1.142, 8.452], [0.013, 4.826, 8.434], [3.374, 9.558, 8.457], [3.379, 4.828, 8.464], [1.692, 1.216, 8.498], [5.082, 7.175, 10.092], [1.708, 2.521, 10.116], [1.684, 7.198, 10.145], [6.762, 8.346, 10.137], [3.381, 8.331, 10.155], [3.312, 3.737, 10.25], [0.11, 3.816, 10.254], [5.14, 2.25, 10.601], [1.652, 5.531, 11.435], [5.381, 5.881, 11.693], [3.591, 0.482, 11.866], [6.186, 0.209, 11.982], [1.41, 1.782, 12.058], [3.489, 4.203, 12.914], [5.511, 2.46, 13.131], [2.3, 8.536, 13.8], [6.623, 7.647, 13.829], [5.921, 4.925, 14.008], [1.755, 5.968, 13.956], [4.153, 6.785, 13.931], [3.106, 1.74, 14.101], [1.172, 3.432, 14.112], [4.768, 9.344, 14.157], [0.509, 0.761, 14.226], [2.094, 4.551, 16.473], [6.375, 3.657, 16.417], [3.932, 2.823, 16.455], [2.695, 7.112, 16.488], [0.246, 6.269, 16.33], [4.534, 5.381, 16.237], [3.301, 0.155, 16.369], [0.852, 8.846, 16.389], [5.173, 7.97, 16.482], [1.477, 1.945, 16.402], [5.766, 1.074, 16.412], [3.499, 4.183, 18.864], [1.024, 3.313, 18.984], [5.344, 2.455, 18.875], [4.152, 6.815, 18.798], [1.682, 5.954, 18.864], [5.999, 5.049, 18.83], [4.75, 9.438, 18.849], [2.298, 8.548, 18.934], [6.598, 7.717, 19.008], [2.883, 1.599, 18.812], [0.458, 0.746, 18.937]]}}], "notes_on_the_results": {"notes": ["in cell 1 the two interfaces together are rich in the semiconductor's anions, as the search could choose among a face's endings and add atoms; a real contact with fewer to draw on could have another barrier", "at hole barriers under 0.23 eV the Fermi level is inside r²SCAN's own valence band, whose holes may hold the barrier up", "the learned potential has this contact's own cell up to 12% from r²SCAN's, so its choice of cells, and the strain energy that the interface energy rests on, are less sure"]}, "run_times": ["structure search with the learned potential PET-MAD (149 atoms): 720 s on 16 vCPUs (Intel Xeon).", "r²SCAN relaxation in our DFT code (149 atoms): 147 s on 16 vCPUs (Intel Xeon).", "r²SCAN single point in our DFT code (149 atoms): 671 s on 16 vCPUs (AMD EPYC)."]}